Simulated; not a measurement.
{"formula": "Ti3NiAl2N", "space_group": "Fd-3m", "property": "plasma frequency and Fermi velocity", "method": {"name": "r²SCAN", "program": "The DFT code and BoltzTraP2 26.3.1", "known_error": "In our tests on 28 metals, its plasma frequencies missed the measured ones by 13% in the median and were mostly too high, most of all in the magnets Fe and FeSn, at 1.7 and 2.6 times the measured."}, "notes": ["BoltzTraP2 interpolated the bands from 145 irreducible k-points. The sums over the Fermi surface are at 300 K, without spin–orbit coupling. The plasma frequency is Drude's, unscreened. All electrons are taken to have one mean free path λ, which isn't calculated. Correlations that make electrons heavier are left out."], "structure": {"origin_choice": 2, "cell": {"a": 11.318}, "sites": [["Ti", "48f", 0.4397, 0.125, 0.125], ["Ni", "16c", 0, 0, 0], ["Al", "32e", 0.2074, 0.2074, 0.2074], ["N", "16d", 0.5, 0.5, 0.5]], "relaxed_in": "r²SCAN", "starting_structure": "a measured one from the Crystallography Open Database"}, "values": {"plasma_frequency_eV": 1.62, "rms_fermi_velocity_1e5_m_per_s": 2.16, "resistivity_times_mean_free_path_1e-16_ohm_m2": 41.5}, "ground_state": {"method": "r²SCAN", "program": "dft", "energy_above_hull_meV_per_atom": 0, "magnetic_order": "none"}, "run_times": {"this_property": ["r²SCAN single point with band energies, 7 runs (28 atoms, 5×5×5 k-mesh): from 8 s (bands at 16 k-points) to 45 s (bands at 320 k-points) on 16 vCPUs, summing to 3.1 min.", "BoltzTraP2, band interpolation and Boltzmann transport, 4 runs (28 atoms, 11 bands): from 4 s (29 irreducible k-points) to 6 s (72 irreducible k-points) on 4 vCPUs (Intel Xeon), summing to 20 s.", "Together these used 51 vCPU-minutes."]}}